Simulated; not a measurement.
{"pair": "Mn–Mn", "atomic_numbers": [25, 25], "series": ["Short-range repulsion between Mn and another atom", "Short-range repulsion between two atoms of one element"], "about": "The energy of two neutral atoms as they're pushed together, over that of the separate atoms in the same method. It sets how an ion scatters and slows in plasma etching, sputtering and implantation. Each value is that of the lowest electronic state found with the nuclei at rest. A real collision can be too fast to stay in that state, and can eject electrons, and in a solid the neighbours change the last few eV.", "method": "All-electron calculations in PySCF, spin-unrestricted, with scalar relativity (spin-free X2C), Gaussian nuclei, density fitting and no spin–orbit coupling. The basis is Dyall's uncontracted all-electron triple-zeta one, to which we added even-tempered diffuse functions, and d and f functions in its gaps. It has no counterpoise correction. Of the functionals, r²SCAN is the main one, and only ωB97M-V has a term for dispersion.", "search": "At each distance r²SCAN searched the spins and the numbers of filled σ, π, δ and φ orbitals, in the like double-zeta basis, with real orbitals and the symmetry C2v. It moved one electron at a time, tried the neighbouring distances' configurations and orbitals, and tried opposite spins on the two atoms. The other methods ranked up to twelve of its configurations within 2 eV of its lowest, in that basis. Its own lowest few and each of theirs were then run in the triple-zeta basis, where each method gives its lowest. They all start from r²SCAN's orbitals, so they can miss a state that it puts higher or lacks, as where Hartree–Fock would part the two spins further, or slide into another of the same symmetry. No solution's stability was tested, so one may be a saddle point, and too high. For each free atom, up to eight within 2 eV were run in every method. A d-block atom was also run from every high-spin filling of its s and d orbitals, and of their hybrids. Under about 100 eV, Hartree–Fock then made a like search of its own for the pair, and gives the lower of its two results. MP2 and CCSD(T) weren't run on that search's states.", "correlated_methods": "CCSD(T) is unrestricted MP2 in the triple-zeta basis, plus the difference between CCSD(T) and MP2 in the double-zeta one, without its highest empty orbitals. For the pair it's the lowest over the configurations that are lowest in r²SCAN, ωB97M-V or MP2. A run with an amplitude over 0.6 has broken down, and isn't counted, for the pair or for an atom. CCSD(T) also needs the same Hartree–Fock determinant in both bases. So under 100 eV it isn't given where a jump in the difference between their MP2 correlation energies suggests otherwise, as at about 0.2% of points. MP2 and CCSD(T) correlate the outer 30 of the 50 electrons, and are given only at distances where a gap still lies between those and the rest. In MP2 tests of four heavy pairs that freeze shallow shells, that raised the repulsion by up to 4% at 20 to 110 eV, and by up to 16% at a few eV.", "formulas": "ZBL, Kr–C and Molière aren't calculations of this pair. They're the general screened Coulomb formulas that simulators of sputtering and implantation use, with the last two on Firsov's screening length, as in SDTrimSP's manual (Mutzke et al., report IPP 2019-02).", "numerical_checks": "A sample of 89 pairs was searched again, about twice as widely. Atoms with open d shells are the hardest to search, and there is one such atom in 39 of those pairs, and two in 14. Of the sample's 1845 distances, the second search was over 0.05 eV lower at 5 (at worst by 0.08 eV, for Mg–La at 2.2 Å, or 4% of its energy of 2.11 eV), and the first at 4 (at worst by 0.12 eV, for Br–Zr at 2 Å, or 7.1% of its energy of -1.67 eV). At 24 test geometries of 12 pairs, a much finer grid, exact integrals on the same density, and dropping fewer nearly dependent functions each moved r²SCAN's repulsion by at most 0.004 eV, and at most 0.7%.", "lab_check": "This sort of pair hasn't been checked against measurements, which we have only for pairs of noble gases. Pairs of noble gases missed our check against 26 curves of 14 pairs, which were fitted to the scattering of fast beams between 1954 and 1974, and mostly come from one review (Leonas, Sov. Phys. Usp. 15, 266 (1973)). At the middles of those curves, from 0.4 to 78 eV, r²SCAN's closest approach is off by a mean 5.4% (the mark was 5%, the signed mean is +3.7% and the worst 13%), CCSD(T)'s by 5.4% and the ZBL formula's by 9.7%. In its changes between pairs, of a mean 0.61 Å, r²SCAN is off by 21% (the mark was a third), with the right sign in 219 of the 222 over 0.1 Å.", "doubts": ["Some of these results are doubtful; see the notes after them."], "free_atoms_in_r²SCAN": {"Mn": {"spin": 5, "highest_filled_level_eV": -4.55}}, "energies_eV": [{"distance_Å": 0.2, "r²SCAN": 11456.8, "LDA": 11433.2, "PBE0": 11452.0, "ωB97M-V": 11457.3, "Hartree–Fock": 11470.6, "ZBL": 11287.5, "Kr–C": 11328.0, "Molière": 10987.5}, {"distance_Å": 0.25, "r²SCAN": 6953.6, "LDA": 6935.7, "PBE0": 6949.9, "ωB97M-V": 6954.1, "Hartree–Fock": 6961.2, "MP2": 6957.5, "CCSD(T)": 6958.0, "ZBL": 6974.7, "Kr–C": 7080.4, "Molière": 7006.8}, {"distance_Å": 0.3, "r²SCAN": 4449.3, "LDA": 4434.4, "PBE0": 4446.5, "ωB97M-V": 4450.0, "Hartree–Fock": 4455.0, "MP2": 4451.7, "CCSD(T)": 4452.0, "ZBL": 4560.5, "Kr–C": 4682.5, "Molière": 4770.8}, {"distance_Å": 0.35, "r²SCAN": 3002.1, "LDA": 2989.2, "PBE0": 3000.2, "ωB97M-V": 3003.2, "Hartree–Fock": 3009.2, "MP2": 3004.0, "CCSD(T)": 3005.1, "ZBL": 3109.8, "Kr–C": 3222.8, "Molière": 3400.7}, {"distance_Å": 0.4, "r²SCAN": 2122.0, "LDA": 2110.9, "PBE0": 2120.7, "ωB97M-V": 2123.4, "Hartree–Fock": 2130.4, "MP2": 2124.3, "CCSD(T)": 2125.7, "ZBL": 2191.2, "Kr–C": 2286.1, "Molière": 2504.9}, {"distance_Å": 0.45, "r²SCAN": 1536.8, "LDA": 1527.5, "PBE0": 1536.5, "ωB97M-V": 1538.5, "Hartree–Fock": 1547.2, "MP2": 1538.4, "CCSD(T)": 1540.6, "ZBL": 1585.3, "Kr–C": 1661.3, "Molière": 1889.7}, {"distance_Å": 0.5, "r²SCAN": 1074.1, "LDA": 1066.3, "PBE0": 1073.3, "ωB97M-V": 1075.5, "Hartree–Fock": 1081.1, "MP2": 1074.8, "CCSD(T)": 1076.6, "ZBL": 1172.2, "Kr–C": 1231.5, "Molière": 1451.3}, {"distance_Å": 0.6, "r²SCAN": 536.5, "LDA": 530.9, "PBE0": 536.3, "ωB97M-V": 538.0, "Hartree–Fock": 543.0, "MP2": 536.3, "CCSD(T)": 538.5, "ZBL": 674.6, "Kr–C": 710.1, "Molière": 889.0}, {"distance_Å": 0.7, "r²SCAN": 284.7, "LDA": 280.2, "PBE0": 285.0, "ωB97M-V": 286.4, "Hartree–Fock": 292.8, "MP2": 283.8, "CCSD(T)": 286.8, "ZBL": 408.9, "Kr–C": 430.7, "Molière": 563.6}, {"distance_Å": 0.8, "r²SCAN": 160.0, "LDA": 155.9, "PBE0": 160.8, "ωB97M-V": 162.0, "Hartree–Fock": 170.2, "MP2": 157.8, "CCSD(T)": 162.3, "ZBL": 257.6, "Kr–C": 271.5, "Molière": 365.7}, {"distance_Å": 0.9, "r²SCAN": 92.01, "LDA": 88.02, "PBE0": 92.99, "ωB97M-V": 93.98, "Hartree–Fock": 103.9, "MP2": 88.57, "CCSD(T)": 94.41, "ZBL": 167.2, "Kr–C": 176.3, "Molière": 241.3}, {"distance_Å": 1.0, "r²SCAN": 52.59, "LDA": 48.45, "PBE0": 53.93, "ωB97M-V": 54.75, "Hartree–Fock": 66.45, "MP2": 47.24, "CCSD(T)": 54.86, "ZBL": 111.2, "Kr–C": 117.2, "Molière": 161.3}, {"distance_Å": 1.1, "r²SCAN": 29.17, "LDA": 24.83, "PBE0": 30.67, "ωB97M-V": 31.47, "Hartree–Fock": 43.91, "MP2": 20.99, "CCSD(T)": 31.6, "ZBL": 75.46, "Kr–C": 79.28, "Molière": 108.9}, {"distance_Å": 1.2, "r²SCAN": 15.7, "LDA": 11.32, "PBE0": 17.31, "ωB97M-V": 18.06, "Hartree–Fock": 31.22, "MP2": 4.159, "CCSD(T)": 17.68, "ZBL": 52.13, "Kr–C": 54.39, "Molière": 74.16}, {"distance_Å": 1.3, "r²SCAN": 8.404, "LDA": 4.038, "PBE0": 10.25, "ωB97M-V": 10.99, "Hartree–Fock": 23.62, "MP2": -7.07, "CCSD(T)": 10.22, "ZBL": 36.59, "Kr–C": 37.74, "Molière": 50.85}, {"distance_Å": 1.4, "r²SCAN": 4.777, "LDA": 0.436, "PBE0": 6.857, "ωB97M-V": 7.606, "Hartree–Fock": 18.18, "MP2": -14.27, "CCSD(T)": 6.456, "ZBL": 26.06, "Kr–C": 26.42, "Molière": 35.08}, {"distance_Å": 1.5, "r²SCAN": 3.229, "LDA": -1.094, "PBE0": 5.502, "ωB97M-V": 6.289, "Hartree–Fock": 13.76, "MP2": -20.33, "CCSD(T)": 4.72, "ZBL": 18.81, "Kr–C": 18.63, "Molière": 24.32}, {"distance_Å": 1.6, "r²SCAN": 2.67, "LDA": -1.502, "PBE0": 4.6, "ωB97M-V": 5.275, "Hartree–Fock": 10.52, "MP2": -8.684, "CCSD(T)": 4.607, "ZBL": 13.75, "Kr–C": 13.21, "Molière": 16.94}, {"distance_Å": 1.8, "r²SCAN": 1.579, "LDA": -0.731, "PBE0": 2.832, "ωB97M-V": 3.427, "Hartree–Fock": 6.442, "MP2": 3.006, "CCSD(T)": 3.625, "ZBL": 7.597, "Kr–C": 6.741, "Molière": 8.31}, {"distance_Å": 2.0, "r²SCAN": 0.775, "LDA": -0.727, "PBE0": 1.679, "ωB97M-V": 2.24, "Hartree–Fock": 3.951, "MP2": 2.707, "CCSD(T)": 2.675, "ZBL": 4.362, "Kr–C": 3.49, "Molière": 4.127}, {"distance_Å": 2.2, "r²SCAN": 0.002, "LDA": -0.769, "PBE0": 0.715, "ωB97M-V": 1.352, "Hartree–Fock": 2.478, "MP2": 1.659, "CCSD(T)": 1.543, "ZBL": 2.586, "Kr–C": 1.827, "Molière": 2.071}, {"distance_Å": 2.4, "r²SCAN": -0.472, "LDA": -1.067, "PBE0": 0.218, "ωB97M-V": 1.08, "Hartree–Fock": 1.46, "MP2": 1.365, "CCSD(T)": 1.209, "ZBL": 1.573, "Kr–C": 0.965, "Molière": 1.048}], "closest_approach": {"about": "The turning point of a head-on collision with that energy in the centre-of-mass frame, by interpolating each method's energies.", "values": [{"energy_eV": 1, "distance_Å": {"r²SCAN": 1.943, "LDA": 1.377, "PBE0": 2.129, "ZBL": 2.59, "Kr–C": 2.389, "Molière": 2.414}, "formulas'_errors_in_%_of_r²SCAN's_distance": {"ZBL": 33.3, "Kr–C": 23.0, "Molière": 24.3}, "of_the_methods_but_Hartree–Fock": {"spread_in_%_of_r²SCAN's_distance": 38.7, "against_ZBL": "all stop the atoms closer together"}}, {"energy_eV": 3, "distance_Å": {"r²SCAN": 1.535, "LDA": 1.322, "PBE0": 1.777, "ωB97M-V": 1.864, "Hartree–Fock": 2.119, "MP2": 1.823, "CCSD(T)": 1.935, "ZBL": 2.142, "Kr–C": 2.046, "Molière": 2.092}, "formulas'_errors_in_%_of_r²SCAN's_distance": {"ZBL": 39.6, "Kr–C": 33.4, "Molière": 36.3}, "of_the_methods_but_Hartree–Fock": {"spread_in_%_of_r²SCAN's_distance": 39.9, "against_ZBL": "all stop the atoms closer together"}}, {"energy_eV": 10, "distance_Å": {"r²SCAN": 1.271, "LDA": 1.214, "PBE0": 1.305, "ωB97M-V": 1.322, "Hartree–Fock": 1.62, "MP2": 1.16, "CCSD(T)": 1.304, "ZBL": 1.706, "Kr–C": 1.682, "Molière": 1.748}, "formulas'_errors_in_%_of_r²SCAN's_distance": {"ZBL": 34.2, "Kr–C": 32.3, "Molière": 37.5}, "of_the_methods_but_Hartree–Fock": {"spread_in_%_of_r²SCAN's_distance": 12.7, "against_ZBL": "all stop the atoms closer together"}}, {"energy_eV": 30, "distance_Å": {"r²SCAN": 1.095, "LDA": 1.073, "PBE0": 1.104, "ωB97M-V": 1.109, "Hartree–Fock": 1.213, "MP2": 1.06, "CCSD(T)": 1.109, "ZBL": 1.358, "Kr–C": 1.364, "Molière": 1.443}, "formulas'_errors_in_%_of_r²SCAN's_distance": {"ZBL": 24.0, "Kr–C": 24.5, "Molière": 31.7}, "of_the_methods_but_Hartree–Fock": {"spread_in_%_of_r²SCAN's_distance": 4.5, "against_ZBL": "all stop the atoms closer together"}}, {"energy_eV": 100, "distance_Å": {"r²SCAN": 0.885, "LDA": 0.878, "PBE0": 0.887, "ωB97M-V": 0.889, "Hartree–Fock": 0.908, "MP2": 0.879, "CCSD(T)": 0.889, "ZBL": 1.027, "Kr–C": 1.04, "Molière": 1.122}, "formulas'_errors_in_%_of_r²SCAN's_distance": {"ZBL": 16.0, "Kr–C": 17.5, "Molière": 26.8}, "of_the_methods_but_Hartree–Fock": {"spread_in_%_of_r²SCAN's_distance": 1.3, "against_ZBL": "all stop the atoms closer together"}}, {"energy_eV": 300, "distance_Å": {"r²SCAN": 0.691, "LDA": 0.689, "PBE0": 0.691, "ωB97M-V": 0.692, "Hartree–Fock": 0.696, "MP2": 0.691, "CCSD(T)": 0.693, "ZBL": 0.766, "Kr–C": 0.778, "Molière": 0.847}, "formulas'_errors_in_%_of_r²SCAN's_distance": {"ZBL": 10.8, "Kr–C": 12.5, "Molière": 22.5}, "of_the_methods_but_Hartree–Fock": {"spread_in_%_of_r²SCAN's_distance": 0.5, "against_ZBL": "all stop the atoms closer together"}}, {"energy_eV": 1000, "distance_Å": {"r²SCAN": 0.51, "LDA": 0.509, "PBE0": 0.51, "ωB97M-V": 0.51, "Hartree–Fock": 0.511, "MP2": 0.51, "CCSD(T)": 0.51, "ZBL": 0.528, "Kr–C": 0.537, "Molière": 0.575}, "formulas'_errors_in_%_of_r²SCAN's_distance": {"ZBL": 3.5, "Kr–C": 5.2, "Molière": 12.8}, "of_the_methods_but_Hartree–Fock": {"spread_in_%_of_r²SCAN's_distance": 0.3, "against_ZBL": "all stop the atoms closer together"}}, {"energy_eV": 3000, "distance_Å": {"r²SCAN": 0.3501, "LDA": 0.3495, "PBE0": 0.35, "ωB97M-V": 0.3501, "Hartree–Fock": 0.3504, "MP2": 0.3502, "CCSD(T)": 0.3502, "ZBL": 0.3549, "Kr–C": 0.3601, "Molière": 0.37}, "formulas'_errors_in_%_of_r²SCAN's_distance": {"ZBL": 1.4, "Kr–C": 2.9, "Molière": 5.7}, "of_the_methods_but_Hartree–Fock": {"spread_in_%_of_r²SCAN's_distance": 0.2, "against_ZBL": "all stop the atoms closer together"}}]}, "momentum_transfer_cross_section": {"about": "The classical scattering integral of 1 − cos θ over the impact area, at that energy in the centre-of-mass frame, by our own quadrature. A calculated curve counts only where it's positive, so the pair's attraction is left out. The nuclear stopping is the energy that the moving atom loses to one at rest, integrated over the impact area, and so is that area times half its loss in a head-on collision. It's for the elements' mean masses, and leaves out electronic stopping.", "values": [{"energy_eV": 100, "area_Å²": {"r²SCAN": 2.81, "LDA": 2.79, "PBE0": 2.81, "ZBL": 3.94, "Kr–C": 4.04, "Molière": 4.63}, "formulas'_errors_in_%_of_r²SCAN's_area": {"ZBL": 40.2, "Kr–C": 43.6, "Molière": 64.9}, "nuclear_stopping": {"Mn on Mn": {"energy_in_the_laboratory_eV": 200, "eV_Å²": {"r²SCAN": 281.0, "ZBL": 394.0}}}}, {"energy_eV": 300, "area_Å²": {"r²SCAN": 1.78, "LDA": 1.78, "PBE0": 1.78, "ZBL": 2.27, "Kr–C": 2.34, "Molière": 2.76}, "formulas'_errors_in_%_of_r²SCAN's_area": {"ZBL": 27.0, "Kr–C": 30.9, "Molière": 54.7}, "nuclear_stopping": {"Mn on Mn": {"energy_in_the_laboratory_eV": 600, "eV_Å²": {"r²SCAN": 535.0, "ZBL": 680.0}}}}, {"energy_eV": 1000, "area_Å²": {"r²SCAN": 0.994, "LDA": 0.992, "PBE0": 0.992, "ZBL": 1.12, "Kr–C": 1.16, "Molière": 1.37}, "formulas'_errors_in_%_of_r²SCAN's_area": {"ZBL": 13.1, "Kr–C": 16.9, "Molière": 37.4}, "nuclear_stopping": {"Mn on Mn": {"energy_in_the_laboratory_eV": 2000, "eV_Å²": {"r²SCAN": 994.0, "ZBL": 1120.0}}}}, {"energy_eV": 3000, "area_Å²": {"r²SCAN": 0.52, "LDA": 0.519, "PBE0": 0.52, "ZBL": 0.536, "Kr–C": 0.554, "Molière": 0.612}, "formulas'_errors_in_%_of_r²SCAN's_area": {"ZBL": 2.9, "Kr–C": 6.3, "Molière": 17.6}, "nuclear_stopping": {"Mn on Mn": {"energy_in_the_laboratory_eV": 6000, "eV_Å²": {"r²SCAN": 1560.0, "ZBL": 1610.0}}}}]}, "electronic_states": {"about": "In r²SCAN. The screening is the energy as a share of the bare nuclei's repulsion. The spin is the excess of electrons with one spin over those with the other, or 2S. Where S² is well over S(S + 1), the determinant mixes several spin states, and its spin needn't be the true ground state's. Other methods' spins are given where their lowest configuration's differs. A dipole is positive if the second atom's end is. The next configuration's energy is over the lowest's, and is given only where one that was run lies within 1 eV. It has to differ in its numbers of σ, π, δ or φ electrons, or of doubly filled orbitals.", "values": [{"distance_Å": 0.2, "screening": 0.255, "electrons": "22 σ, 24 π, 4 δ", "spin": 0, "S²": 0.5, "highest_filled_level_eV": -4.79, "next_configuration_eV": 0.08, "starts_tried": 14}, {"distance_Å": 0.25, "screening": 0.193, "electrons": "22 σ, 24 π, 4 δ", "spin": 0, "S²": 0.54, "highest_filled_level_eV": -5.48, "next_configuration_eV": 0.84, "starts_tried": 10}, {"distance_Å": 0.3, "screening": 0.148, "electrons": "22 σ, 24 π, 4 δ", "spin": 0, "S²": 0.35, "highest_filled_level_eV": -5.96, "starts_tried": 7}, {"distance_Å": 0.35, "screening": 0.117, "electrons": "22 σ, 24 π, 4 δ", "spin": 0, "S²": 0.0, "highest_filled_level_eV": -6.58, "starts_tried": 7}, {"distance_Å": 0.4, "screening": 0.0943, "electrons": "22 σ, 24 π, 4 δ", "spin": 0, "S²": 0.0, "highest_filled_level_eV": -5.97, "starts_tried": 8}, {"distance_Å": 0.45, "screening": 0.0768, "electrons": "24 σ, 22 π, 4 δ", "spin": 2, "S²": 2.02, "highest_filled_level_eV": -4.71, "next_configuration_eV": 0.3, "starts_tried": 15}, {"distance_Å": 0.5, "screening": 0.0597, "electrons": "24 σ, 22 π, 4 δ", "spin": 2, "S²": 2.01, "highest_filled_level_eV": -4.51, "starts_tried": 11}, {"distance_Å": 0.6, "screening": 0.0358, "electrons": "24 σ, 22 π, 4 δ", "spin": 2, "S²": 2.01, "highest_filled_level_eV": -4.07, "next_configuration_eV": 0.91, "starts_tried": 11}, {"distance_Å": 0.7, "screening": 0.0221, "electrons": "24 σ, 22 π, 4 δ", "spin": 2, "S²": 2.02, "highest_filled_level_eV": -4.15, "next_configuration_eV": 0.74, "starts_tried": 16}, {"distance_Å": 0.8, "screening": 0.0142, "electrons": "24 σ, 22 π, 4 δ", "spin": 2, "S²": 2.02, "highest_filled_level_eV": -4.31, "next_configuration_eV": 0.09, "starts_tried": 19}, {"distance_Å": 0.9, "screening": 0.0092, "electrons": "24 σ, 21 π, 5 δ", "spin": 2, "S²": 2.01, "highest_filled_level_eV": -3.37, "next_configuration_eV": 0.28, "starts_tried": 29}, {"distance_Å": 1.0, "screening": 0.00584, "electrons": "24 σ, 21 π, 5 δ", "spin": 2, "S²": 2.01, "highest_filled_level_eV": -3.4, "next_configuration_eV": 0.08, "starts_tried": 20}, {"distance_Å": 1.1, "screening": 0.00357, "electrons": "24 σ, 20 π, 6 δ", "spin": 2, "S²": 2.01, "highest_filled_level_eV": -3.02, "next_configuration_eV": 0.31, "starts_tried": 19}, {"distance_Å": 1.2, "screening": 0.00209, "electrons": "24 σ, 20 π, 6 δ", "spin": 2, "S²": 2.01, "highest_filled_level_eV": -2.81, "spin_in_other_methods": {"Hartree–Fock": 0}, "next_configuration_eV": 0.58, "starts_tried": 35}, {"distance_Å": 1.3, "screening": 0.00121, "electrons": "24 σ, 20 π, 6 δ", "spin": 2, "S²": 2.01, "highest_filled_level_eV": -2.64, "next_configuration_eV": 0.74, "starts_tried": 32}, {"distance_Å": 1.4, "screening": 0.000743, "electrons": "24 σ, 20 π, 6 δ", "spin": 2, "S²": 2.01, "highest_filled_level_eV": -2.91, "next_configuration_eV": 0.7, "starts_tried": 34}, {"distance_Å": 1.5, "screening": 0.000538, "electrons": "24 σ, 20 π, 6 δ", "spin": 2, "S²": 2.01, "highest_filled_level_eV": -3.08, "next_configuration_eV": 0.54, "starts_tried": 45}, {"distance_Å": 1.6, "screening": 0.000475, "electrons": "24 σ, 20 π, 6 δ", "spin": 0, "S²": 1.34, "highest_filled_level_eV": -2.81, "spin_in_other_methods": {"LDA": 2, "Hartree–Fock": "2, though it failed on another state, which may be lower", "MP2": "2, though it failed on another state, which may be lower"}, "next_configuration_eV": 0.12, "starts_tried": 44}, {"distance_Å": 1.8, "screening": 0.000316, "electrons": "24 σ, 22 π, 4 δ", "spin": 2, "S²": 4.75, "highest_filled_level_eV": -3.01, "next_configuration_eV": 0.09, "starts_tried": 62}, {"distance_Å": 2.0, "screening": 0.000172, "electrons": "25 σ, 21 π, 4 δ", "spin": 2, "S²": 5.5, "highest_filled_level_eV": -3.7, "next_configuration_eV": 0.12, "starts_tried": 40}, {"distance_Å": 2.2, "screening": 4.12e-07, "electrons": "25 σ, 21 π, 4 δ", "spin": 10, "S²": 30.17, "highest_filled_level_eV": -4.02, "spin_in_other_methods": {"LDA": 8, "ωB97M-V": 0, "Hartree–Fock": 2, "MP2": 0, "CCSD(T)": 0}, "next_configuration_eV": 0.33, "starts_tried": 46}, {"distance_Å": 2.4, "screening": -0.000126, "electrons": "25 σ, 21 π, 4 δ", "spin": 10, "S²": 30.23, "highest_filled_level_eV": -3.51, "spin_in_other_methods": {"Hartree–Fock": 12, "MP2": 12}, "next_configuration_eV": 0.3, "starts_tried": 47}]}, "convergence_with_the_basis": [{"distance_Å": 0.35, "r²SCAN_eV": {"double_zeta": 3059.1, "triple_zeta": 3002.1, "quadruple_zeta": 2999.8}, "triple_over_quadruple_in_%": 0.1}, {"distance_Å": 0.7, "r²SCAN_eV": {"double_zeta": 295.1, "triple_zeta": 284.7, "quadruple_zeta": 283.7}, "triple_over_quadruple_in_%": 0.3}, {"distance_Å": 1.1, "r²SCAN_eV": {"double_zeta": 30.0, "triple_zeta": 29.17, "quadruple_zeta": 29.12}, "triple_over_quadruple_in_%": 0.2}, {"distance_Å": 1.6, "r²SCAN_eV": {"double_zeta": 2.766, "triple_zeta": 2.67, "quadruple_zeta": 2.622}, "triple_over_quadruple_in_%": 1.8}], "against_VASP": {"about": "How close VASP's PAW files can come. These are other runs than those above: r²SCAN without spin and with Fermi smearing of 0.3 eV, for the pair and its atoms, so that both codes treat spin and occupations alike. The values are free energies. VASP had its PBE-made files, a cubic box of 11 Å and the stated cutoff. Its error is against PySCF with all electrons, and includes those of its frozen cores, its overlapping spheres, its cutoff and its box, and that of PySCF's basis. The box's reached 3.5% in tests with Cs, at 3 eV. VASP's error is given as a percentage only where the all-electron repulsion is over 3 eV. A null is a run that didn't converge or finish, as VASP's may not where its spheres overlap far.", "values": [{"distance_Å": 0.8, "all_electrons_eV": 150.0, "VASP_eV": {"Mn at 400 eV": 69.2, "Mn_pv at 400 eV": 199.5, "Mn_sv_GW at 900 eV": 281.6}, "error_in_%": {"Mn at 400 eV": -53.9, "Mn_pv at 400 eV": 33.0, "Mn_sv_GW at 900 eV": 87.7}}, {"distance_Å": 0.9, "all_electrons_eV": 82.17, "VASP_eV": {"Mn at 400 eV": 29.03, "Mn_pv at 400 eV": 100.4, "Mn_sv_GW at 900 eV": 142.0}, "error_in_%": {"Mn at 400 eV": -64.7, "Mn_pv at 400 eV": 22.2, "Mn_sv_GW at 900 eV": 72.8}}, {"distance_Å": 1.0, "all_electrons_eV": 42.7, "VASP_eV": {"Mn at 400 eV": 7.003, "Mn_pv at 400 eV": 48.18, "Mn_sv_GW at 900 eV": 66.48}, "error_in_%": {"Mn at 400 eV": -83.6, "Mn_pv at 400 eV": 12.8, "Mn_sv_GW at 900 eV": 55.7}}, {"distance_Å": 1.1, "all_electrons_eV": 19.37, "VASP_eV": {"Mn at 400 eV": -3.149, "Mn_pv at 400 eV": 22.36, "Mn_sv_GW at 900 eV": 28.15}, "error_in_%": {"Mn at 400 eV": -116.3, "Mn_pv at 400 eV": 15.4, "Mn_sv_GW at 900 eV": 45.3}}, {"distance_Å": 1.2, "all_electrons_eV": 6.046, "VASP_eV": {"Mn at 400 eV": -6.49, "Mn_pv at 400 eV": 9.66, "Mn_sv_GW at 900 eV": 9.277}, "error_in_%": {"Mn at 400 eV": -207.3, "Mn_pv at 400 eV": 59.8, "Mn_sv_GW at 900 eV": 53.4}}, {"distance_Å": 1.3, "all_electrons_eV": -1.126, "VASP_eV": {"Mn at 400 eV": -7.17, "Mn_pv at 400 eV": 2.835, "Mn_sv_GW at 900 eV": 0.042}}, {"distance_Å": 1.4, "all_electrons_eV": -4.684, "VASP_eV": {"Mn at 400 eV": -7.418, "Mn_pv at 400 eV": -1.221, "Mn_sv_GW at 900 eV": -4.249}}, {"distance_Å": 1.5, "all_electrons_eV": -6.216, "VASP_eV": {"Mn at 400 eV": -7.44, "Mn_pv at 400 eV": -3.71, "Mn_sv_GW at 900 eV": -6.026}}, {"distance_Å": 1.6, "all_electrons_eV": null, "VASP_eV": {"Mn at 400 eV": -7.208, "Mn_pv at 400 eV": -5.126, "Mn_sv_GW at 900 eV": -6.561}}, {"distance_Å": 1.8, "all_electrons_eV": null, "VASP_eV": {"Mn at 400 eV": -6.319, "Mn_pv at 400 eV": -5.81, "Mn_sv_GW at 900 eV": -6.147}}, {"distance_Å": 2.0, "all_electrons_eV": null, "VASP_eV": {"Mn at 400 eV": -5.227, "Mn_pv at 400 eV": -5.101, "Mn_sv_GW at 900 eV": -5.165}}, {"distance_Å": 2.2, "all_electrons_eV": null, "VASP_eV": {"Mn at 400 eV": -4.19, "Mn_pv at 400 eV": -4.149, "Mn_sv_GW at 900 eV": -4.167}}]}, "notes_on_the_results": {"doubts": ["At 1.8, 2, 2.4 Å a coupled-cluster amplitude is over 0.25, so one determinant describes the pair poorly, and MP2 and CCSD(T) are less sure there.", "At 1, 1.1, 1.2, 1.3, 1.4, 1.5, 1.6 Å MP2 is over 1.5 eV and over 10% from CCSD(T), so its second order isn't enough there."]}, "run_times": ["a free atom's levels in PySCF, in r²SCAN and then Hartree–Fock, to choose its frozen core (1 atoms): 7 s on 16 vCPUs (AMD EPYC).", "all-electron runs of a free atom in PySCF: a search of its configurations in r²SCAN, and then LDA, PBE0, ωB97M-V, Hartree–Fock, MP2 and CCSD(T) (1 atoms): 37 s on 16 vCPUs (AMD EPYC).", "all-electron runs of the pair at each distance in PySCF: a search of its configurations in r²SCAN, and then LDA, PBE0, ωB97M-V, Hartree–Fock, MP2 and CCSD(T) (2 atoms): 8,179 s on 32 vCPUs (AMD EPYC).", "a search of the pair's configurations, in all-electron Hartree–Fock in PySCF (2 atoms): 2,494 s on 16 vCPUs (AMD EPYC).", "all-electron runs of a free atom in PySCF, from each high-spin filling of its s and d orbitals: r²SCAN, LDA, PBE0, ωB97M-V, Hartree–Fock, MP2 and CCSD(T) (1 atoms): 79 s on 16 vCPUs (Intel Xeon).", "all-electron r²SCAN single points without spin in PySCF, of the pair and its atoms (2 atoms): 231 s on 16 vCPUs (AMD EPYC)."]}